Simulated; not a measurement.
{"material": "Re on InGaP₂(110)", "family": "semiconductors under one contact", "design": {"semiconductor": "InGaP2", "face": "(110)", "contact": "Re"}, "name": "Re on InGaP₂(110)", "semiconductor": "InGaP2", "semiconductor_face": "(110)", "contact": "Re", "contact_structure": "hcp", "contact_space_group": "P6_3/mmc", "spin": "none, so any magnetic order is left out", "terminating_element": null, "segregated_element": null, "method": "Periodic cells of alternating semiconductor and contact, each with two interfaces and its own orientation of the contact, which takes the strain. The learned potential PET-MAD chose each cell's endings and arrangement. Our DFT code then relaxed all but the semiconductor's middle in r²SCAN (PAW, 480 eV). A barrier joins r²SCAN's Fermi level to the bulk's HSE06 band edges through the electrostatic potential in that middle, with spin–orbit coupling in the valence edge. It and the interface energy are means of the cell's two interfaces. The interface energy is against the bulk semiconductor and the strained contact, whose strain energy is the learned potential's, at the chemical potentials given, which are in the middle of any range that is left free, and against the pure element for any added atoms. That with no reservoir has each cell at the potentials that favour it least, of those that the two crystals allow with the difference between the two mixed elements held as given. A relaxation has settled once its forces are under 0.12 eV/Å and the next step promises under 0.03 eV, or once they are under 0.35 eV/Å and two steps have gained under 0.03 eV.", "check_against_measurements": {"summary": "The calculated electron barriers were compared with 84 published values, for cleanly laid metals and a few silicides on 16 semiconductors, and their difference between two semiconductors under one contact was 0.42 eV off (root mean square), or 0.38 eV without two partly finished cases. Diamond, SiC, GaN and ZnO were then set aside, as their barriers had been 0.6 to 1.2 eV off in separate checks of changing the contact, and on the other eleven it was 0.30 eV off, against 0.58 eV for predicting none, with barriers that were 0.16 eV too low on average, and nearly 0.4 eV on ZnS, ZnTe and CdTe. The difference between two contacts on one III–V crystal was worse than predicting none, and so was that between two nitrides or other such compounds on Si or Ge. On Ge, counting a later comparison, six of the seven contacts that were calculated under 0.35 eV measure 0.49 to 0.60. The ordered alloys, InAs, GaSb, AlSb, AlP, BP, BAs, BeTe, CdSe, the polar faces of CdS, compound contacts on any of these but Si and Ge, hole barriers, interface energies and the effect of changing the face are unchecked.", "properties": {"electron barrier": {"bar": "missed, with an error in a change of 0.42 eV, against a bar of 0.40 and 1.50 for predicting no change, once two partly finished cases are counted", "least_change_taken_as_resolved": "0.45 eV"}}, "failed": {"a barrier's change between two contacts on one III–V crystal": "an error in a change of 0.22 eV, against a bar of 0.40 and 0.17 for predicting no change", "a barrier's change between two nitrides or other such compounds on Si or Ge": "an error in a change of 0.36 eV, against a bar of 0.40 and 0.26 for predicting no change"}}, "notes": ["every interface is clean and at 0 K; the search lets the outer 3 to 4 Å of each crystal mix, which for a reactive metal can take up most or all of the contact, as that may be only 11 Å thick", "the search is short and can miss the lowest arrangement, and the barriers have no image lowering or band bending", "the k-mesh is shifted to leave out the zone's centre, so states at a band's very edge aren't sampled; a negative barrier means that the Fermi level lies in the band, and its size is rough", "VASP supplied the band edges' small steps from the k-mesh to the true extrema, and the spin–orbit shift", "the two mixed elements' chemical potentials differ as the energies of formation of InP and GaP do, or as nearly as the contact allows", "InGaP₂ is an ordered crystal, which stands for the alloy with equal parts"], "electron_barrier_eV": 0.4, "hole_barrier_eV": 1.33, "hse06_band_gap_eV": 1.73, "interface_energy_J_per_m2": 1.39, "interface_energy_with_no_reservoir_J_per_m2": 1.47, "values_are": "means over the cells", "cells_without_a_result": 0, "barrier_standard_error_eV": 0.1, "barrier_standard_error_is": "from the 0.14 eV by which such a contact's cells usually scatter", "chemical_potentials_against_the_elements_eV": {"In": -0.35, "Ga": -0.64, "P": -0.35, "Re": 0.0}, "cells": [{"contact_face": "(0001)", "contact_strains_percent": [0.0, -5.4], "area_angstrom2": 68.6, "formula": "Ga24In21P47Re75", "electron_barrier_eV": 0.42, "hole_barrier_eV": 1.31, "interface_energy_J_per_m2": 1.42, "k_mesh": [4, 4, 1], "largest_force_eV_per_angstrom": 0.095, "relaxation_settled": true, "thickest_mixed_layer_angstrom": 0.7, "contact_atoms": 75, "contact_atoms_over_3.6_angstrom_from_the_semiconductors": 45, "structure_from_the_learned_potential": {"lattice_angstrom": [[4.002, 5.714, 0.0], [-8.004, 5.714, 0.0], [3.97, -0.028, 45.9]], "species": ["Re", "Re", "Re", "Re", "Re", "Re", "Re", "Re", "Re", "Re", "Re", "P", "Re", "Re", "Re", "Re", "Re", "Re", "Re", "Re", "Re", "Re", "P", "P", "P", "Ga", "Ga", "Ga", "In", "In", "In", "P", "P", "P", "P", "P", "P", "Ga", "Ga", "Ga", "In", "In", "In", "P", "P", "P", "Ga", "P", "Ga", "P", "Ga", "P", "P", "In", "P", "In", "P", "In", "Ga", "P", "Ga", "P", "Ga", "P", "P", "In", "P", "In", "P", "In", "Ga", "P", "Ga", "P", "Ga", "P", "P", "In", "P", "In", "P", "In", "Ga", "P", "Ga", "P", "Ga", "P", "P", "P", "P", "In", "In", "In", "Ga", "Ga", "Ga", "P", "P", "P", "P", "P", "P", "In", "In", "In", "Ga", "Ga", "Ga", "P", "P", "P", "Re", "Re", "Re", "Re", "Re", "Re", "Re", "Re", "Re", "Re", "P", "Re", "Re", "Re", "Re", "Re", "Re", "Re", "Re", "Re", "Re", "Re", "Re", "Re", "Re", "Re", "Re", "Re", "Re", "Re", "Re", "Re", "Re", "Re", "Re", "Re", "Re", "Re", "Re", "Re", "Re", "Re", "Re", "Re", "Re", "Re", "Re", "Re", "Re", "Re", "Re", "Re", "Re", "Re", "Re"], "cartesian_positions_angstrom": [[2.714, 5.039, -18.544], [0.487, 3.473, -18.536], [0.131, 6.081, -18.502], [-2.026, 4.51, -18.479], [-0.244, 8.653, -18.407], [-2.764, 9.7, -18.406], [-4.587, 5.578, -18.397], [-7.154, 6.593, -18.385], [-1.684, 1.919, -18.32], [-4.959, 8.149, -18.313], [-2.427, 7.115, -18.295], [1.2, 4.873, -16.529], [-3.56, 4.314, -16.341], [1.377, 2.36, -16.227], [-6.147, 5.434, -16.218], [-4.352, 9.595, -16.191], [0.768, 7.402, -16.178], [-1.365, 5.908, -16.176], [3.299, 6.387, -16.135], [-1.739, 8.589, -16.107], [-1.022, 3.379, -16.11], [-3.939, 6.907, -15.915], [-5.188, 8.274, -14.405], [-1.735, 1.912, -14.36], [-2.206, 7.153, -14.259], [-4.755, 5.02, -14.129], [-3.569, 10.955, -14.05], [-0.568, 5.0, -14.019], [-5.903, 8.675, -12.018], [-2.035, 8.424, -12.004], [-2.008, 2.764, -12.0], [-4.049, 4.306, -12.02], [-0.003, 4.378, -11.9], [-3.884, 10.188, -11.869], [-5.952, 7.07, -10.06], [-2.029, 6.935, -9.995], [2.004, 6.991, -9.99], [-4.037, 5.649, -10.02], [-3.936, 11.492, -9.932], [-0.005, 5.709, -9.932], [-2.01, 8.545, -8.006], [-5.966, 8.578, -7.995], [-2.009, 2.861, -7.988], [-4.022, 4.386, -8.015], [-3.975, 10.134, -7.998], [0.012, 4.377, -7.987], [-4.002, 5.714, -6.003], [-2.001, 7.021, -6.003], [4.002, 5.714, -6.003], [-6.003, 7.021, -6.003], [0.0, 5.714, -6.003], [2.001, 7.021, -6.003], [-4.002, 4.406, -4.002], [-2.001, 8.57, -4.002], [-4.002, 10.119, -4.002], [2.001, 2.857, -4.002], [0.0, 4.406, -4.002], [-2.001, 2.857, -4.002], [-4.002, 5.714, -2.001], [-2.001, 7.021, -2.001], [4.002, 5.714, -2.001], [-6.003, 7.021, -2.001], [0.0, 5.714, -2.001], [2.001, 7.021, -2.001], [-4.002, 4.406, 0.0], [-2.001, 8.57, 0.0], [-4.002, 10.119, 0.0], [2.001, 2.857, 0.0], [0.0, 4.406, 0.0], [-2.001, 2.857, 0.0], [-4.002, 5.714, 2.001], [-2.001, 7.021, 2.001], [4.002, 5.714, 2.001], [-6.003, 7.021, 2.001], [0.0, 5.714, 2.001], [2.001, 7.021, 2.001], [-4.002, 4.406, 4.002], [-2.001, 8.57, 4.002], [-4.002, 10.119, 4.002], [2.001, 2.857, 4.002], [0.0, 4.406, 4.002], [-2.001, 2.857, 4.002], [-4.002, 5.714, 6.003], [-2.001, 7.021, 6.003], [4.002, 5.714, 6.003], [-6.003, 7.021, 6.003], [0.0, 5.714, 6.003], [2.001, 7.021, 6.003], [-4.001, 10.09, 7.988], [-3.984, 4.42, 7.998], [-0.03, 4.383, 8.013], [-6.021, 8.572, 7.99], [-1.975, 8.577, 7.994], [-2.021, 2.829, 8.007], [-4.023, 11.418, 9.936], [-3.956, 5.776, 9.932], [-0.056, 5.644, 10.019], [-6.018, 6.989, 9.992], [1.953, 6.926, 9.992], [-1.969, 7.067, 10.055], [-3.902, 4.469, 11.87], [-4.023, 10.081, 11.906], [-0.077, 4.288, 12.014], [-6.031, 8.473, 12.006], [-2.065, 2.691, 12.005], [-1.916, 8.668, 12.014], [-4.574, 10.719, 14.027], [-3.6, 5.241, 14.048], [-0.788, 4.996, 14.12], [1.758, 7.126, 14.255], [-5.772, 7.594, 14.354], [-1.225, 8.248, 14.401], [0.025, 6.884, 15.914], [-5.066, 9.062, 16.103], [-1.774, 2.845, 16.11], [-4.74, 6.362, 16.139], [2.593, 5.882, 16.175], [0.731, 1.662, 16.176], [-4.388, 3.854, 16.189], [-2.18, 5.404, 16.213], [-2.66, 8.047, 16.224], [0.405, 4.291, 16.337], [-2.829, 10.558, 16.524], [-5.723, 7.608, 18.319], [1.538, 7.09, 18.3], [-0.994, 8.125, 18.309], [-3.186, 6.567, 18.38], [-0.622, 5.552, 18.391], [-2.801, 3.962, 18.397], [-0.279, 2.914, 18.4], [1.939, 4.484, 18.474], [-7.91, 6.054, 18.493], [-3.551, 9.161, 18.53], [-5.325, 5.013, 18.538], [-4.361, 3.793, 20.669], [-4.725, 6.418, 20.694], [0.732, 1.739, 20.676], [-1.826, 2.76, 20.668], [-2.531, 7.954, 20.662], [-5.104, 8.997, 20.704], [0.344, 4.33, 20.673], [-2.188, 5.36, 20.674], [-2.913, 10.564, 20.716], [2.53, 5.9, 20.672], [-0.001, 6.927, 20.678], [-5.335, 5.006, 22.947], [-5.731, 7.597, 22.947], [-0.267, 2.931, 22.946], [-2.8, 3.97, 22.948], [-3.533, 9.152, 22.946], [1.919, 4.492, 22.947], [-0.622, 5.533, 22.949], [-3.163, 6.566, 22.948], [-7.912, 6.051, 22.949], [1.549, 7.09, 22.947], [-0.988, 8.125, 22.947], [-4.36, 3.792, 25.225], [-4.724, 6.417, 25.2], [0.734, 1.739, 25.214], [-1.824, 2.759, 25.225], [-2.53, 7.953, 25.23], [-5.102, 8.997, 25.189], [0.346, 4.328, 25.221], [-2.187, 5.36, 25.223], [-2.912, 10.563, 25.176], [2.53, 5.898, 25.222], [0.001, 6.926, 25.217]]}, "structure_relaxed_in_r2scan": {"lattice_angstrom": [[4.002, 5.714, 0.0], [-8.004, 5.714, 0.0], [3.974, -0.037, 45.975]], "species": ["Re", "Re", "Re", "Re", "Re", "Re", "Re", "Re", "Re", "Re", "Re", "P", "Re", "Re", "Re", "Re", "Re", "Re", "Re", "Re", "Re", "Re", "P", "P", "P", "Ga", "Ga", "Ga", "In", "In", "In", "P", "P", "P", "P", "P", "P", "Ga", "Ga", "Ga", "In", "In", "In", "P", "P", "P", "Ga", "P", "Ga", "P", "Ga", "P", "P", "In", "P", "In", "P", "In", "Ga", "P", "Ga", "P", "Ga", "P", "P", "In", "P", "In", "P", "In", "Ga", "P", "Ga", "P", "Ga", "P", "P", "In", "P", "In", "P", "In", "Ga", "P", "Ga", "P", "Ga", "P", "P", "P", "P", "In", "In", "In", "Ga", "Ga", "Ga", "P", "P", "P", "P", "P", "P", "In", "In", "In", "Ga", "Ga", "Ga", "P", "P", "P", "Re", "Re", "Re", "Re", "Re", "Re", "Re", "Re", "Re", "Re", "P", "Re", "Re", "Re", "Re", "Re", "Re", "Re", "Re", "Re", "Re", "Re", "Re", "Re", "Re", "Re", "Re", "Re", "Re", "Re", "Re", "Re", "Re", "Re", "Re", "Re", "Re", "Re", "Re", "Re", "Re", "Re", "Re", "Re", "Re", "Re", "Re", "Re", "Re", "Re", "Re", "Re", "Re", "Re", "Re"], "cartesian_positions_angstrom": [[2.737, 5.072, -18.585], [0.494, 3.509, -18.558], [0.126, 6.094, -18.525], [-2.049, 4.492, -18.494], [-0.264, 8.67, -18.425], [-2.752, 9.714, -18.442], [-4.584, 5.598, -18.402], [-7.153, 6.612, -18.408], [-1.688, 1.933, -18.297], [-4.95, 8.162, -18.384], [-2.44, 7.135, -18.316], [1.215, 4.924, -16.54], [-3.598, 4.337, -16.356], [1.35, 2.448, -16.285], [-6.138, 5.469, -16.283], [-4.326, 9.593, -16.264], [0.75, 7.404, -16.202], [-1.409, 5.936, -16.243], [3.334, 6.405, -16.125], [-1.74, 8.617, -16.124], [-1.052, 3.39, -16.072], [-3.948, 6.931, -15.862], [-5.224, 8.304, -14.438], [-1.766, 1.905, -14.365], [-2.18, 7.167, -14.276], [-4.818, 5.101, -14.113], [-3.577, 10.926, -14.07], [-0.559, 5.0, -14.072], [-5.921, 8.636, -12.02], [-2.03, 8.421, -12.0], [-2.004, 2.784, -12.004], [-4.049, 4.312, -12.023], [0.003, 4.376, -11.914], [-3.909, 10.151, -11.871], [-5.964, 7.049, -10.04], [-2.027, 6.927, -9.984], [2.01, 6.99, -9.992], [-4.041, 5.64, -10.024], [-3.943, 11.467, -9.945], [0.002, 5.704, -9.948], [-2.01, 8.542, -8.022], [-5.972, 8.572, -8.012], [-2.004, 2.854, -8.009], [-4.018, 4.385, -8.001], [-3.98, 10.131, -7.984], [0.012, 4.384, -7.979], [-4.002, 5.714, -6.003], [-2.001, 7.021, -6.003], [4.002, 5.714, -6.003], [-6.003, 7.021, -6.003], [0.0, 5.714, -6.003], [2.001, 7.021, -6.003], [-4.002, 4.406, -4.002], [-2.001, 8.57, -4.002], [-4.002, 10.119, -4.002], [2.001, 2.857, -4.002], [0.0, 4.406, -4.002], [-2.001, 2.857, -4.002], [-4.002, 5.714, -2.001], [-2.001, 7.021, -2.001], [4.002, 5.714, -2.001], [-6.003, 7.021, -2.001], [0.0, 5.714, -2.001], [2.001, 7.021, -2.001], [-4.002, 4.406, 0.0], [-2.001, 8.57, 0.0], [-4.002, 10.119, 0.0], [2.001, 2.857, 0.0], [0.0, 4.406, 0.0], [-2.001, 2.857, 0.0], [-4.002, 5.714, 2.001], [-2.001, 7.021, 2.001], [4.002, 5.714, 2.001], [-6.003, 7.021, 2.001], [0.0, 5.714, 2.001], [2.001, 7.021, 2.001], [-4.002, 4.406, 4.002], [-2.001, 8.57, 4.002], [-4.002, 10.119, 4.002], [2.001, 2.857, 4.002], [0.0, 4.406, 4.002], [-2.001, 2.857, 4.002], [-4.002, 5.714, 6.003], [-2.001, 7.021, 6.003], [4.002, 5.714, 6.003], [-6.003, 7.021, 6.003], [0.0, 5.714, 6.003], [2.001, 7.021, 6.003], [-3.996, 10.095, 7.977], [-3.987, 4.413, 7.98], [-0.022, 4.38, 7.997], [-6.012, 8.565, 8.008], [-1.978, 8.569, 8.01], [-2.017, 2.826, 8.022], [-4.01, 11.412, 9.945], [-3.957, 5.746, 9.939], [-0.05, 5.631, 10.018], [-6.005, 6.984, 9.988], [1.963, 6.918, 9.978], [-1.975, 7.038, 10.032], [-3.926, 4.422, 11.859], [-4.012, 10.081, 11.909], [-0.066, 4.298, 12.013], [-6.02, 8.491, 11.999], [-2.047, 2.692, 11.996], [-1.937, 8.624, 12.008], [-4.564, 10.703, 14.069], [-3.604, 5.191, 14.057], [-0.842, 5.086, 14.096], [1.793, 7.135, 14.263], [-5.794, 7.589, 14.349], [-1.248, 8.275, 14.422], [0.025, 6.902, 15.849], [-5.084, 9.075, 16.057], [-1.767, 2.871, 16.111], [-4.698, 6.376, 16.111], [2.559, 5.905, 16.231], [0.721, 1.654, 16.183], [-4.356, 3.85, 16.247], [-2.164, 5.435, 16.266], [-2.68, 8.13, 16.268], [0.376, 4.303, 16.337], [-2.806, 10.604, 16.527], [-5.719, 7.614, 18.28], [1.532, 7.102, 18.305], [-0.977, 8.129, 18.367], [-3.179, 6.58, 18.39], [-0.611, 5.564, 18.382], [-2.781, 3.968, 18.423], [-0.291, 2.922, 18.407], [1.923, 4.459, 18.477], [-7.906, 6.059, 18.505], [-3.537, 9.189, 18.541], [-5.294, 5.039, 18.572], [-4.361, 3.81, 20.671], [-4.716, 6.443, 20.736], [0.754, 1.751, 20.679], [-1.824, 2.773, 20.736], [-2.531, 7.983, 20.628], [-5.102, 9.021, 20.725], [0.34, 4.343, 20.686], [-2.187, 5.383, 20.703], [-2.914, 10.589, 20.82], [2.52, 5.918, 20.642], [-0.0, 6.937, 20.771], [-5.326, 5.022, 22.978], [-5.755, 7.614, 22.979], [-0.27, 2.948, 22.978], [-2.799, 3.973, 22.98], [-3.54, 9.154, 22.978], [1.911, 4.502, 22.978], [-0.653, 5.526, 22.979], [-3.156, 6.578, 22.979], [-7.933, 6.077, 22.979], [1.54, 7.086, 22.977], [-1.007, 8.149, 22.979], [-4.361, 3.808, 25.287], [-4.716, 6.44, 25.223], [0.754, 1.749, 25.279], [-1.824, 2.771, 25.22], [-2.532, 7.982, 25.329], [-5.102, 9.02, 25.232], [0.34, 4.341, 25.273], [-2.187, 5.381, 25.255], [-2.913, 10.587, 25.137], [2.52, 5.916, 25.315], [0.0, 6.935, 25.185]]}}, {"contact_face": "(0001)", "contact_strains_percent": [0.8, -6.1], "area_angstrom2": 68.6, "formula": "Ga24In21P47Re77", "electron_barrier_eV": 0.38, "hole_barrier_eV": 1.35, "interface_energy_J_per_m2": 1.36, "k_mesh": [4, 4, 1], "largest_force_eV_per_angstrom": 0.184, "relaxation_settled": true, "thickest_mixed_layer_angstrom": 0.0, "contact_atoms": 77, "contact_atoms_over_3.6_angstrom_from_the_semiconductors": 55, "structure_from_the_learned_potential": {"lattice_angstrom": [[4.002, 5.714, 0.0], [-8.004, 5.714, 0.0], [3.978, -0.026, 46.015]], "species": ["Re", "Re", "Re", "Re", "Re", "Re", "Re", "Re", "Re", "Re", "Re", "Re", "Re", "Re", "Re", "Re", "Re", "Re", "Re", "Re", "Re", "Re", "P", "P", "P", "P", "Ga", "Ga", "Ga", "In", "In", "P", "In", "P", "P", "P", "P", "P", "Ga", "Ga", "Ga", "In", "In", "In", "P", "P", "P", "Ga", "P", "Ga", "P", "Ga", "P", "P", "In", "P", "In", "P", "In", "Ga", "P", "Ga", "P", "Ga", "P", "P", "In", "P", "In", "P", "In", "Ga", "P", "Ga", "P", "Ga", "P", "P", "In", "P", "In", "P", "In", "Ga", "P", "Ga", "P", "Ga", "P", "P", "P", "P", "In", "In", "In", "Ga", "Ga", "Ga", "P", "P", "P", "P", "P", "In", "P", "In", "In", "Ga", "Ga", "Ga", "P", "P", "P", "P", "Re", "Re", "Re", "Re", "Re", "Re", "Re", "Re", "Re", "Re", "Re", "Re", "Re", "Re", "Re", "Re", "Re", "Re", "Re", "Re", "Re", "Re", "Re", "Re", "Re", "Re", "Re", "Re", "Re", "Re", "Re", "Re", "Re", "Re", "Re", "Re", "Re", "Re", "Re", "Re", "Re", "Re", "Re", "Re", "Re", "Re", "Re", "Re", "Re", "Re", "Re", "Re", "Re", "Re", "Re"], "cartesian_positions_angstrom": [[0.199, 2.233, -18.558], [-4.16, 3.814, -18.534], [-5.992, 5.886, -18.515], [0.924, 4.857, -18.489], [-2.731, 8.99, -18.483], [-1.655, 4.354, -18.46], [3.438, 5.39, -18.46], [-0.902, 6.897, -18.454], [1.656, 7.479, -18.412], [-3.431, 6.436, -18.376], [-5.273, 8.497, -18.37], [-0.208, 3.74, -16.41], [-1.246, 8.435, -16.366], [-3.123, 10.458, -16.357], [-4.568, 5.317, -16.349], [0.546, 6.358, -16.321], [-6.419, 7.351, -16.234], [-0.893, 1.2, -16.18], [2.305, 4.308, -16.144], [-2.757, 3.258, -16.114], [-3.789, 7.942, -16.063], [-1.973, 5.831, -15.987], [-5.978, 5.731, -14.447], [-5.448, 8.412, -14.405], [-2.176, 7.593, -14.34], [1.624, 7.391, -14.324], [-0.085, 5.228, -14.131], [-4.397, 11.02, -14.06], [-3.534, 4.897, -14.068], [-2.045, 8.645, -12.05], [-1.983, 2.699, -11.992], [-0.036, 4.343, -11.995], [-5.97, 8.585, -11.939], [-3.918, 4.308, -11.877], [-4.044, 10.196, -11.862], [-1.988, 7.046, -10.068], [-5.984, 6.995, -10.013], [1.994, 6.957, -9.966], [-0.028, 5.691, -10.005], [-3.958, 5.732, -9.975], [-3.992, 11.444, -9.9], [-1.981, 8.556, -8.006], [-5.996, 8.571, -7.997], [-2.013, 2.856, -7.991], [-0.008, 4.392, -8.018], [-3.998, 4.412, -8.007], [-3.983, 10.097, -7.974], [-4.002, 5.714, -6.003], [-2.001, 7.021, -6.003], [4.002, 5.714, -6.003], [-6.003, 7.021, -6.003], [0.0, 5.714, -6.003], [2.001, 7.021, -6.003], [-4.002, 4.406, -4.002], [-2.001, 8.57, -4.002], [-4.002, 10.119, -4.002], [2.001, 2.857, -4.002], [0.0, 4.406, -4.002], [-2.001, 2.857, -4.002], [-4.002, 5.714, -2.001], [-2.001, 7.021, -2.001], [4.002, 5.714, -2.001], [-6.003, 7.021, -2.001], [0.0, 5.714, -2.001], [2.001, 7.021, -2.001], [-4.002, 4.406, 0.0], [-2.001, 8.57, 0.0], [-4.002, 10.119, 0.0], [2.001, 2.857, 0.0], [0.0, 4.406, 0.0], [-2.001, 2.857, 0.0], [-4.002, 5.714, 2.001], [-2.001, 7.021, 2.001], [4.002, 5.714, 2.001], [-6.003, 7.021, 2.001], [0.0, 5.714, 2.001], [2.001, 7.021, 2.001], [-4.002, 4.406, 4.002], [-2.001, 8.57, 4.002], [-4.002, 10.119, 4.002], [2.001, 2.857, 4.002], [0.0, 4.406, 4.002], [-2.001, 2.857, 4.002], [-4.002, 5.714, 6.003], [-2.001, 7.021, 6.003], [4.002, 5.714, 6.003], [-6.003, 7.021, 6.003], [0.0, 5.714, 6.003], [2.001, 7.021, 6.003], [-3.992, 4.381, 7.973], [-0.005, 4.408, 8.005], [-4.017, 10.103, 8.016], [-6.024, 8.568, 7.992], [-2.002, 8.568, 7.998], [-1.991, 2.84, 8.007], [-4.008, 5.726, 9.901], [0.026, 5.724, 9.975], [-4.045, 11.399, 10.003], [-6.026, 6.953, 9.967], [-1.998, 6.991, 10.015], [1.997, 7.038, 10.065], [-4.063, 4.473, 11.861], [0.06, 4.292, 11.874], [-1.986, 8.576, 11.945], [-4.059, 10.044, 11.99], [-6.006, 8.4, 12.0], [-2.069, 2.916, 12.05], [0.442, 4.889, 14.064], [-4.407, 5.299, 14.062], [-4.12, 10.966, 14.113], [-6.406, 7.357, 14.323], [-2.199, 1.862, 14.342], [-1.466, 8.398, 14.408], [-1.994, 5.709, 14.444], [2.007, 5.809, 15.98], [0.189, 7.92, 16.069], [1.222, 3.232, 16.114], [-1.716, 10.0, 16.149], [-4.92, 6.894, 16.186], [-2.439, 7.33, 16.233], [-7.479, 6.335, 16.329], [-0.585, 5.299, 16.354], [-3.144, 4.724, 16.361], [-1.267, 2.704, 16.364], [-4.233, 9.441, 16.406], [-1.295, 8.474, 18.371], [0.547, 6.412, 18.38], [-6.372, 7.454, 18.416], [2.325, 4.328, 18.449], [-0.929, 1.161, 18.452], [-4.589, 5.365, 18.458], [-2.754, 3.252, 18.482], [-3.102, 10.545, 18.49], [-2.014, 5.863, 18.514], [-0.181, 3.789, 18.535], [-3.828, 7.923, 18.552], [-0.555, 5.336, 20.729], [-1.3, 2.731, 20.741], [1.975, 5.851, 20.762], [-2.379, 7.416, 20.753], [-3.117, 4.808, 20.745], [0.15, 7.917, 20.722], [-4.214, 9.496, 20.724], [-4.939, 6.88, 20.762], [-5.658, 4.28, 20.749], [1.262, 3.246, 20.772], [-7.48, 6.381, 20.717], [0.528, 6.396, 23.007], [-0.204, 3.8, 23.006], [-0.919, 1.192, 23.007], [-1.284, 8.47, 23.006], [-2.015, 5.862, 23.007], [-2.748, 3.264, 23.008], [-3.107, 10.548, 23.006], [-3.834, 7.95, 23.007], [-4.563, 5.351, 23.007], [2.353, 4.315, 23.008], [-6.388, 7.429, 23.006], [-0.554, 5.335, 25.287], [-1.3, 2.731, 25.274], [1.976, 5.851, 25.254], [-2.378, 7.415, 25.261], [-3.117, 4.807, 25.27], [0.151, 7.915, 25.293], [-4.213, 9.495, 25.291], [-4.939, 6.879, 25.252], [-5.657, 4.278, 25.267], [1.261, 3.244, 25.243], [-7.479, 6.38, 25.298]]}, "structure_relaxed_in_r2scan": {"lattice_angstrom": [[4.002, 5.714, 0.0], [-8.004, 5.714, 0.0], [4.004, -0.01, 46.171]], "species": ["Re", "Re", "Re", "Re", "Re", "Re", "Re", "Re", "Re", "Re", "Re", "Re", "Re", "Re", "Re", "Re", "Re", "Re", "Re", "Re", "Re", "Re", "P", "P", "P", "P", "Ga", "Ga", "Ga", "In", "In", "P", "In", "P", "P", "P", "P", "P", "Ga", "Ga", "Ga", "In", "In", "In", "P", "P", "P", "Ga", "P", "Ga", "P", "Ga", "P", "P", "In", "P", "In", "P", "In", "Ga", "P", "Ga", "P", "Ga", "P", "P", "In", "P", "In", "P", "In", "Ga", "P", "Ga", "P", "Ga", "P", "P", "In", "P", "In", "P", "In", "Ga", "P", "Ga", "P", "Ga", "P", "P", "P", "P", "In", "In", "In", "Ga", "Ga", "Ga", "P", "P", "P", "P", "P", "In", "P", "In", "In", "Ga", "Ga", "Ga", "P", "P", "P", "P", "Re", "Re", "Re", "Re", "Re", "Re", "Re", "Re", "Re", "Re", "Re", "Re", "Re", "Re", "Re", "Re", "Re", "Re", "Re", "Re", "Re", "Re", "Re", "Re", "Re", "Re", "Re", "Re", "Re", "Re", "Re", "Re", "Re", "Re", "Re", "Re", "Re", "Re", "Re", "Re", "Re", "Re", "Re", "Re", "Re", "Re", "Re", "Re", "Re", "Re", "Re", "Re", "Re", "Re", "Re"], "cartesian_positions_angstrom": [[0.176, 2.26, -18.599], [-4.173, 3.803, -18.635], [-6.018, 5.92, -18.57], [0.942, 4.852, -18.55], [-2.743, 9.012, -18.509], [-1.669, 4.362, -18.46], [3.424, 5.41, -18.531], [-0.945, 6.92, -18.506], [1.623, 7.5, -18.494], [-3.43, 6.428, -18.521], [-5.291, 8.504, -18.388], [-0.237, 3.774, -16.43], [-1.26, 8.441, -16.389], [-3.16, 10.473, -16.446], [-4.498, 5.305, -16.458], [0.525, 6.336, -16.427], [-6.429, 7.366, -16.284], [-0.913, 1.208, -16.294], [2.309, 4.289, -16.136], [-2.778, 3.218, -16.171], [-3.817, 7.912, -16.176], [-1.982, 5.834, -15.791], [-5.975, 5.692, -14.568], [-5.435, 8.392, -14.435], [-2.236, 7.682, -14.382], [1.62, 7.38, -14.369], [-0.051, 5.319, -14.118], [-4.406, 11.142, -14.117], [-3.548, 4.787, -14.086], [-2.095, 8.653, -12.041], [-1.966, 2.684, -12.02], [-0.022, 4.341, -11.983], [-5.956, 8.598, -11.953], [-3.947, 4.259, -11.866], [-4.057, 10.267, -11.907], [-2.006, 7.032, -10.068], [-5.971, 7.004, -10.011], [1.996, 6.969, -9.962], [-0.022, 5.69, -10.01], [-3.966, 5.707, -9.985], [-3.99, 11.458, -9.911], [-1.988, 8.546, -8.028], [-5.992, 8.572, -8.014], [-2.014, 2.859, -8.006], [-0.006, 4.4, -8.005], [-4.004, 4.409, -7.993], [-3.98, 10.106, -7.971], [-4.002, 5.714, -6.003], [-2.001, 7.021, -6.003], [4.002, 5.714, -6.003], [-6.003, 7.021, -6.003], [0.0, 5.714, -6.003], [2.001, 7.021, -6.003], [-4.002, 4.406, -4.002], [-2.001, 8.57, -4.002], [-4.002, 10.119, -4.002], [2.001, 2.857, -4.002], [0.0, 4.406, -4.002], [-2.001, 2.857, -4.002], [-4.002, 5.714, -2.001], [-2.001, 7.021, -2.001], [4.002, 5.714, -2.001], [-6.003, 7.021, -2.001], [0.0, 5.714, -2.001], [2.001, 7.021, -2.001], [-4.002, 4.406, 0.0], [-2.001, 8.57, 0.0], [-4.002, 10.119, 0.0], [2.001, 2.857, 0.0], [0.0, 4.406, 0.0], [-2.001, 2.857, 0.0], [-4.002, 5.714, 2.001], [-2.001, 7.021, 2.001], [4.002, 5.714, 2.001], [-6.003, 7.021, 2.001], [0.0, 5.714, 2.001], [2.001, 7.021, 2.001], [-4.002, 4.406, 4.002], [-2.001, 8.57, 4.002], [-4.002, 10.119, 4.002], [2.001, 2.857, 4.002], [0.0, 4.406, 4.002], [-2.001, 2.857, 4.002], [-4.002, 5.714, 6.003], [-2.001, 7.021, 6.003], [4.002, 5.714, 6.003], [-6.003, 7.021, 6.003], [0.0, 5.714, 6.003], [2.001, 7.021, 6.003], [-3.982, 4.389, 7.967], [-0.004, 4.406, 7.988], [-4.01, 10.11, 8.002], [-6.018, 8.572, 8.003], [-1.993, 8.571, 8.012], [-1.99, 2.831, 8.025], [-3.993, 5.74, 9.903], [0.033, 5.704, 9.978], [-4.027, 11.401, 10.004], [-6.011, 6.964, 9.955], [-1.972, 6.997, 10.002], [1.994, 7.027, 10.061], [-4.061, 4.545, 11.894], [0.052, 4.254, 11.856], [-1.959, 8.592, 11.94], [-4.029, 10.049, 11.973], [-5.973, 8.393, 12.01], [-2.098, 2.934, 12.032], [0.454, 4.78, 14.074], [-4.413, 5.421, 14.102], [-4.054, 11.016, 14.11], [-6.387, 7.374, 14.356], [-2.24, 1.954, 14.368], [-1.438, 8.382, 14.418], [-1.982, 5.684, 14.55], [2.016, 5.824, 15.79], [0.18, 7.905, 16.156], [1.221, 3.212, 16.157], [-1.699, 9.994, 16.117], [-4.918, 6.913, 16.279], [-2.431, 7.357, 16.268], [-7.482, 6.328, 16.409], [-0.505, 5.296, 16.437], [-3.167, 4.75, 16.429], [-1.264, 2.717, 16.372], [-4.243, 9.478, 16.419], [-1.29, 8.494, 18.372], [0.571, 6.416, 18.493], [-6.383, 7.49, 18.476], [2.33, 4.353, 18.452], [-0.946, 1.197, 18.487], [-4.582, 5.4, 18.516], [-2.745, 3.289, 18.492], [-3.062, 10.557, 18.532], [-2.017, 5.911, 18.552], [-0.174, 3.795, 18.614], [-3.828, 7.963, 18.583], [-0.557, 5.32, 20.718], [-1.32, 2.727, 20.825], [1.969, 5.845, 20.941], [-2.393, 7.406, 20.851], [-3.121, 4.809, 20.811], [0.138, 7.915, 20.73], [-4.223, 9.501, 20.714], [-4.942, 6.874, 20.814], [-5.662, 4.264, 20.876], [1.261, 3.236, 20.861], [-7.49, 6.372, 20.719], [0.505, 6.415, 23.076], [-0.21, 3.832, 23.077], [-0.906, 1.222, 23.076], [-1.275, 8.48, 23.077], [-2.019, 5.877, 23.076], [-2.752, 3.282, 23.075], [-3.11, 10.557, 23.078], [-3.841, 7.992, 23.076], [-4.566, 5.396, 23.076], [2.358, 4.317, 23.075], [-6.401, 7.424, 23.076], [-0.556, 5.32, 25.433], [-1.318, 2.727, 25.326], [1.97, 5.844, 25.21], [-2.392, 7.406, 25.301], [-3.12, 4.809, 25.342], [0.138, 7.916, 25.422], [-4.223, 9.501, 25.441], [-4.941, 6.874, 25.34], [-5.661, 4.264, 25.278], [1.263, 3.236, 25.29], [-7.489, 6.372, 25.435]]}}], "notes_on_the_results": {"notes": ["the search could add or remove atoms at the chemical potentials given, as if from a reservoir, and the interface energy includes what that gained; had the two crystals been their only source, with pure elements left over or the alloy's proportions shifted, the same cells would give 1.47 J/m², or less if those elements reacted in turn"]}, "run_times": ["structure search with the learned potential PET-MAD, 3 runs (167 to 211 atoms): 1,002 to 1,282 s each on 16 vCPUs (AMD EPYC, Intel Xeon).", "r²SCAN relaxation in our DFT code, 2 runs (167 to 169 atoms): 277 to 556 s each on 16 vCPUs (AMD EPYC).", "r²SCAN single point in our DFT code (167 atoms): 763 s on 60 vCPUs (AMD EPYC).", "r²SCAN single point in our DFT code (169 atoms): 426 s on 60 vCPUs (AMD EPYC)."]}